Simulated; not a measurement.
{"property": "formation energy and charge levels of a defect in a 2D semiconductor or insulator", "host": "monolayer PtSe₂ (1T)", "formula": "PtSe2", "defect": "Br on a site of Se beside a vacancy on a site of Se in the same plane of atoms", "symbol": "Br_Se–v_Se", "series": ["Atoms on a site of Se, beside a vacancy on a site of Se in the same plane of atoms, in monolayer PtSe₂, with what is put in changing", "Monolayers with Br on the site of an anion beside a vacancy on the site of an anion in the same plane of atoms, with the host changing"], "method": "Plane-wave PAW DFT in our DFT code, on a free-standing monolayer that repeats only in its plane, with no symmetry and no vibrations. r²SCAN+rVV10 made 68 rough relaxations in a cell of 36 sites at one k-point, from different sites, remade bonds, random moves and net spins, and from the lowest neutral shapes among 120 relaxations in a learned potential. The search had no starts from the learned potential PET-MAD. In 3,051 other cases its starts gave a neutral form over 0.1 eV (4% of a typical gap) below the other first starts' in 1.0%, and such a form of another defect in 2.4%. That test covered only neutral states. r²SCAN+rVV10 relaxed the lowest few at each charge in the main cell of 75 sites at Γ, and HSE06, which has no dispersion here, relaxed the lowest few of those, and each charge's shape at the next. r²SCAN+rVV10 also tried HSE06's lowest. rev-vdW-DF2 relaxed only r²SCAN+rVV10's lowest, or failing that HSE06's. Each of these three functionals has its own lattice, which is held. Forces were brought under 0.025 eV/Å. The charges from −2 to +2 were tried. The screened hybrid is a single point on HSE06's structure. It is r²SCAN with a share of exact exchange that follows the sheet's calculated screening, from 6% at short range to 100% at long range. Spin–orbit coupling is only in the values that name it, which are single points with any moment along the normal. Each listed charge's lowest state in the main cell was tested by our DFT code's search for lower electronic states. A charged cell is corrected to a lone defect by our own form of the dielectric-slab correction (after Komsa and others, Phys. Rev. X 4, 031044), with r²SCAN+rVV10's static polarisabilities and the far atoms' potentials.", "lab_check_and_known_error": "This kind missed its lab check for levels, sites and ionisation energies, and passed it for the type of doping. The levels were measured by tunnelling in Mo and W dichalcogenides on substrates, while these sheets are free, and are themselves uncertain by 0.1 to 0.35 eV. With spin–orbit shifts added, HSE06's one-electron levels missed 21 measured depths by 0.30 eV on average (14% of the gap, against a mark of 10%), mostly by being shallower, and ordered 87% of clearly different pairs rightly. Its charge transition levels missed 12 by 0.29 eV (15%), the screened hybrid's by 0.27 (14%), and both ordered only 55% rightly. HSE06 had the measured type of doping in 24 of 26 cases, and the site, shape or spin in 10 of 14, some of them measured on thicker crystals, and two hosts' ionisation energies missed by 3% on average. Before doubtful measurements were set aside those were 25 of 29, 10 of 15 and, for three hosts, 6%. No formation energy was checked against a measurement. In r²SCAN+rVV10, and mostly in Mo and W dichalcogenides, a cell about twice as large moved formation energies and levels by 0.02 eV on average (under 1% of the mean energy or gap), though a shallow carrier's can move by 0.2. In that functional VASP repeated 49 formation energies to 0.02 eV on average (0.7% of their mean size), and 99 levels to under 0.01 eV (0.3% of the gap). In 59 cases from across this kind, a search with three times the starts found an HSE06 state that was over 0.1 eV lower (4% of a typical gap) at 10 of 195 charges, by up to 0.85 eV, though at none in a Mo or W dichalcogenide.", "definitions": "A defect counts as named while its guests stay near their sites and no other atom leaves its own by most of a bond. Other defects of the same atoms, such as swaps, weren't searched in full. Charge transition levels are thermodynamic, between the lowest shapes and spins found at each charge, and include the weakly screened energy of charging a sheet in vacuum. Of the band gaps, only the screened hybrid's and G₀W₀'s have that energy too, so a level just beyond another method's edge (a negative depth) can be inside a free sheet's gap. The screened hybrid's depths can be a few tenths of an eV too large, as its gap is mostly wider than G₀W₀'s and lacks spin–orbit coupling. A substrate or a dielectric would narrow the gap, and make donors and acceptors shallower. A carrier spreads over the cell if its mean weight on the outer half of the atoms is over 60% of that on all. A charge that is only such a carrier isn't counted, and a method that doesn't hold a charge has no value for its levels. A defect that is positive at mid-gap acts as a donor, and one that is negative as an acceptor, while a neutral one may still be a deep trap. There two charges are given where a level lies within 0.1 eV, and a neutral defect's spread carrier counts as given up. The screening length is 2π times the in-plane polarisability. One-electron levels are Kohn–Sham eigenvalues above that method's valence band, aligned by the far atoms with no charge correction. They're among the ten bands on either side of the last filled one, less those that spread over the cell. Without spin or spin–orbit coupling each holds two electrons. HSE06's solid reservoirs have r²SCAN+rVV10's cells, which are scaled to its own minimum unless they hold layers, chains or molecules. In a limit that is rich in one of the host's elements, the monolayer sets the other's, and no further compound is considered. A method in which the monolayer is unstable against its elements has no such limits. Heights count from the bent sheet, and nearest atoms are in Å from the defect's middle, with z along the normal. Moments are Hirshfeld's. A small v is a vacancy.", "notes": ["HSE06 suits metals poorly, so its formation energies that rest on metallic Pt are less sure, though the levels don't rest on that. In HSE06, r²SCAN+rVV10 and rev-vdW-DF2 that metal has a cohesion of about 4.9, 6.1 and 5.9 eV an atom.", "Br_Se–v_Se(+2) fits the model of its charge poorly, so its correction is less sure.", "Br_Se–v_Se(0) is counted, in r²SCAN+rVV10 and the runs that start from it, with another shape. There: One Br lies 0.37 Å outwards and 0.45 Å sideways from a site of Se, with 2 Pt at 2.59 Å. From it, that site's other neighbours are 1 Pt at 3.14 Å. A site of Se is empty, and around it Pt–Pt is 3.49 and 3.58 (×2) Å, against 3.68 Å in the perfect sheet. The two sites are 3.68 Å apart, in one plane of atoms.", "Br_Se–v_Se(-1) has another spin within 0.05 eV in HSE06, so its spin is undecided.", "Br_Se–v_Se(-1) has opposed moments in HSE06, which favours them, so it may be a broken-symmetry stand-in for the true spin state. Its largest moment is 0.4 μB there, and 0.4 in r²SCAN+rVV10.", "In HSE06 the level to the charge -2 lies well inside the conduction band, and isn't listed."], "host_values": {"lattice_constants_Å": {"HSE06": [3.692], "r²SCAN+rVV10": [3.684], "rev-vdW-DF2": [3.719]}, "bonds_in_HSE06_Å": {"Pt–Se": [2.5]}, "band_gap_eV": {"HSE06": 1.98, "screened hybrid": 2.47, "r²SCAN+rVV10": 1.57, "rev-vdW-DF2": 1.3, "r²SCAN+rVV10 with spin–orbit coupling": 1.4, "G₀W₀ from r²SCAN, on HSE06's structure": 2.35}, "valence_band_from_the_vacuum_eV": {"HSE06": -6.13, "screened hybrid": -6.44, "r²SCAN+rVV10": -5.95, "rev-vdW-DF2": -5.86, "r²SCAN+rVV10 with spin–orbit coupling": -5.75}, "static_screening_length_in_r²SCAN+rVV10_Å": 45.9, "formation_energy_eV_per_formula_unit": {"HSE06": -1.55, "r²SCAN+rVV10": -1.06, "rev-vdW-DF2": -0.88}}, "formation_energy_when_neutral_eV": {"caution": "Some of these results are doubtful; see the notes after them.", "from solid Br (Cmce) and solid Se (P3_121)": {"HSE06": 2.68, "r²SCAN+rVV10": 2.72, "rev-vdW-DF2": 2.49}, "on the two limits": "They are lower bounds, since a guest's own compounds with the host's elements may form first, which can raise them by several eV.", "Pt-rich, with Br from solid Br (Cmce)": {"HSE06": 1.13, "r²SCAN+rVV10": 1.66, "rev-vdW-DF2": 1.61}, "Se-rich, with Br from solid Br (Cmce)": {"HSE06": 2.68, "r²SCAN+rVV10": 2.72, "rev-vdW-DF2": 2.49}, "notes_on_the_results": {"caution": ["The defect overlaps its images, so this value depends on the cell's size. In r²SCAN+rVV10 it moves by +0.17 eV from Γ to the zone's boundary. At the charge 0, r²SCAN+rVV10 has another shape or spin than HSE06, and rev-vdW-DF2 starts from that."]}}, "energy_to_part_it_into_its_two_neutral_defects_eV": {"HSE06": 0.22, "r²SCAN+rVV10": 0.13, "rev-vdW-DF2": 0.12}, "charge_with_the_Fermi_level_at_mid_gap": {"HSE06": "0", "screened hybrid": "0", "r²SCAN+rVV10": "+1 or 0", "rev-vdW-DF2": "+1 or 0"}, "charges_stable_within_the_gap": {"HSE06": [1, 0, -1], "screened hybrid": [1, 0, -1]}, "charge_transition_levels": [{"transition": "(+2/+1)", "from_the_vacuum_eV": {"HSE06": -6.55, "screened hybrid": -6.6, "r²SCAN+rVV10": -6.62, "rev-vdW-DF2": -6.6, "r²SCAN+rVV10 with spin–orbit coupling": -6.59}, "above_the_valence_band_eV": {"HSE06": -0.42, "screened hybrid": -0.16, "r²SCAN+rVV10": -0.67, "rev-vdW-DF2": -0.74, "r²SCAN+rVV10 with spin–orbit coupling": -0.84}, "below_the_conduction_band_eV": {"HSE06": 2.4, "screened hybrid": 2.63, "r²SCAN+rVV10": 2.24, "rev-vdW-DF2": 2.05, "r²SCAN+rVV10 with spin–orbit coupling": 2.23}}, {"transition": "(+1/0)", "caution": "Some of these results are doubtful; see the notes after them.", "from_the_vacuum_eV": {"HSE06": -5.35, "screened hybrid": -5.34, "r²SCAN+rVV10": -5.26, "rev-vdW-DF2": -5.28, "r²SCAN+rVV10 with spin–orbit coupling": -5.26}, "above_the_valence_band_eV": {"HSE06": 0.78, "screened hybrid": 1.11, "r²SCAN+rVV10": 0.69, "rev-vdW-DF2": 0.59, "r²SCAN+rVV10 with spin–orbit coupling": 0.49}, "below_the_conduction_band_eV": {"HSE06": 1.2, "screened hybrid": 1.37, "r²SCAN+rVV10": 0.88, "rev-vdW-DF2": 0.72, "r²SCAN+rVV10 with spin–orbit coupling": 0.9}, "notes_on_the_results": {"caution": ["At the charge 0, r²SCAN+rVV10 has another shape or spin than HSE06, and rev-vdW-DF2 starts from that."]}}, {"transition": "(0/-1)", "caution": "Some of these results are doubtful; see the notes after them.", "from_the_vacuum_eV": {"HSE06": -4.54, "screened hybrid": -4.57, "r²SCAN+rVV10": -4.52, "rev-vdW-DF2": -4.59, "r²SCAN+rVV10 with spin–orbit coupling": -4.51}, "above_the_valence_band_eV": {"HSE06": 1.59, "screened hybrid": 1.87, "r²SCAN+rVV10": 1.43, "rev-vdW-DF2": 1.27, "r²SCAN+rVV10 with spin–orbit coupling": 1.24}, "below_the_conduction_band_eV": {"HSE06": 0.39, "screened hybrid": 0.6, "r²SCAN+rVV10": 0.14, "rev-vdW-DF2": 0.04, "r²SCAN+rVV10 with spin–orbit coupling": 0.15}, "notes_on_the_results": {"caution": ["At the charge 0, r²SCAN+rVV10 has another shape or spin than HSE06, and rev-vdW-DF2 starts from that."]}}], "agreement_of_the_methods": "HSE06, r²SCAN+rVV10 and rev-vdW-DF2 agree on the sign of the formation energy from the elements, and span 0.23 eV, or 8% of the largest. HSE06, screened hybrid, r²SCAN+rVV10 and rev-vdW-DF2 agree on its charge at mid-gap, though a level lies close to there. From the vacuum, the 4 functionals' (+2/+1) levels span 0.07 eV, or 4% of HSE06's gap. From the vacuum, the 4 functionals' (+1/0) levels span 0.09 eV, or 5% of HSE06's gap. From the vacuum, the 4 functionals' (0/-1) levels span 0.07 eV, or 4% of HSE06's gap.", "states": [{"charge": 2, "method": "HSE06", "net_spin_μB": 1, "structure": "One Br lies 0.22 Å outwards and 0.09 Å sideways from a site of Se, with 3 Pt at 2.62 (×2) and 2.65 Å. A site of Se is empty, and around it Pt–Pt is 3.60 and 3.67 (×2) Å, against 3.69 Å in the perfect sheet. The two sites are 3.70 Å apart, in one plane of atoms.", "largest_moments_μB": ["Se 0.18", "Pt 0.17", "Se 0.11", "Pt 0.08", "Se 0.07", "Se 0.06", "Pt 0.05"], "Bader_charges_e": ["Br -0.20"], "one_electron_levels_in_the_gap_eV": {"HSE06": ["0.17: up, filled, 68% on Se, 31% on Pt", "1.21: up, empty, 54% on Se, 44% on Pt", "1.39: up, empty, 55% on Se, 44% on Pt", "1.83: up, empty, 53% on Se, 39% on Pt, 8% on Br", "1.87: up, empty, 54% on Se, 39% on Pt, 7% on Br", "0.70: down, empty, 62% on Se, 37% on Pt", "1.59: down, empty, 54% on Se, 44% on Pt", "1.62: down, empty, 55% on Se, 43% on Pt", "1.87 (×2): down, empty, 54% on Se, 39% on Pt, 7% on Br"], "r²SCAN+rVV10 with spin–orbit coupling": ["0.14: empty", "0.68: empty", "0.87 (×2): empty", "1.03: empty", "1.16 (×2): empty", "1.23 (×2): empty", "1.38 (×2): empty"]}, "charge_correction_eV": 2.86, "nearest_atoms": ["Br 0.90 -1.56 1.55", "Pt 0.94 -3.76 0.07", "Pt -0.93 -0.53 -0.01", "Pt 2.80 -0.55 0.05", "Pt -2.72 2.60 -0.06", "Pt 0.95 2.63 -0.03", "Se 2.79 -2.69 -1.25", "Se -0.89 -2.70 -1.26", "Se 0.94 0.50 -1.29", "Se -2.69 0.47 -1.31", "Se -0.88 3.68 -1.32", "Se -2.72 4.70 1.27", "Se -2.74 -1.58 1.30", "Se 0.93 4.72 1.30", "Se -4.54 1.56 1.27", "Se 2.76 1.59 1.32", "Se 2.79 -4.84 1.35", "Se 4.65 -1.62 1.35", "Se -0.91 -4.84 1.35"]}, {"charge": 1, "method": "HSE06", "net_spin_μB": 0, "structure": "One Br lies 0.21 Å outwards and 0.10 Å sideways from a site of Se, with 3 Pt at 2.61 and 2.65 (×2) Å. A site of Se is empty, and around it Pt–Pt is 3.55 and 3.60 (×2) Å, against 3.69 Å in the perfect sheet. The two sites are 3.70 Å apart, in one plane of atoms.", "Bader_charges_e": ["Br -0.22"], "one_electron_levels_in_the_gap_eV": {"HSE06": ["0.41: filled, 63% on Se, 35% on Pt", "1.51: empty, 53% on Se, 44% on Pt", "1.63: empty, 55% on Se, 44% on Pt", "1.88 (×2): empty, 54% on Se, 39% on Pt, 7% on Br"], "r²SCAN+rVV10 with spin–orbit coupling": ["0.13 (×2): filled", "0.92 (×2): empty", "1.09 (×2): empty", "1.19 (×2): empty", "1.26 (×2): empty"]}, "charge_correction_eV": 0.72, "nearest_atoms": ["Br 0.90 -1.56 1.51", "Pt 0.94 -3.77 0.08", "Pt -0.94 -0.49 -0.07", "Pt 2.78 -0.55 0.02", "Pt 0.90 2.61 -0.07", "Pt -2.70 2.59 -0.09", "Se 2.78 -2.71 -1.26", "Se -0.88 -2.71 -1.28", "Se -2.71 0.50 -1.35", "Se 0.94 0.50 -1.34", "Se -0.89 3.68 -1.37", "Se -2.74 -1.55 1.26", "Se -2.71 4.69 1.26", "Se 2.72 1.58 1.30", "Se 0.90 4.70 1.28", "Se -4.53 1.56 1.25", "Se 4.63 -1.62 1.32", "Se -0.92 -4.82 1.36", "Se 2.80 -4.84 1.36"]}, {"charge": 0, "method": "HSE06", "net_spin_μB": 1, "structure": "One Br lies 0.19 Å outwards and 0.07 Å sideways from a site of Se, with 3 Pt at 2.61 and 2.63 (×2) Å. A site of Se is empty, and around it Pt–Pt is 3.62, 3.66 and 3.69 Å, against 3.69 Å in the perfect sheet. The two sites are 3.69 Å apart, in one plane of atoms.", "largest_moments_μB": ["Se 0.35", "Pt 0.34", "Pt 0.34", "Se 0.32", "Se -0.27", "Pt -0.26"], "Bader_charges_e": ["Br -0.23"], "one_electron_levels_in_the_gap_eV": {"HSE06": ["0.21: up, filled, 70% on Se, 29% on Pt", "0.71: up, filled, 60% on Se, 40% on Pt", "1.75: up, empty, 53% on Se, 43% on Pt", "1.89: up, empty, 53% on Se, 39% on Pt, 7% on Br", "0.50: down, filled, 63% on Se, 36% on Pt", "1.67: down, empty, 53% on Se, 45% on Pt", "1.86: down, empty, 52% on Se, 41% on Pt, 7% on Br", "1.91: down, empty, 54% on Se, 39% on Pt, 7% on Br"], "r²SCAN+rVV10 with spin–orbit coupling": ["0.19 (×2): filled", "0.55: filled", "0.98: empty", "1.02: empty", "1.12: empty", "1.19: empty", "1.34 (×2): empty", "1.39: empty"]}, "nearest_atoms": ["Br 0.90 -1.57 1.50", "Pt 2.78 -0.53 0.03", "Pt 0.95 -3.78 0.08", "Pt -0.95 -0.52 -0.04", "Pt -2.73 2.63 -0.05", "Pt 0.93 2.66 -0.04", "Se 0.91 0.53 -1.28", "Se 2.78 -2.70 -1.25", "Se -2.70 0.52 -1.30", "Se -0.89 3.69 -1.30", "Se -0.87 -2.82 -1.32", "Se -2.72 4.73 1.28", "Se 2.76 1.61 1.28", "Se -2.75 -1.58 1.27", "Se -4.56 1.57 1.27", "Se 0.95 4.75 1.27", "Se 4.64 -1.61 1.32", "Se 2.82 -4.83 1.37", "Se -0.92 -4.83 1.36"], "next_states_found": [{"higher_by_eV": {"HSE06": 0.09}, "net_spin_μB": 1, "structure": "One Br lies 0.40 Å outwards and 0.50 Å sideways from a site of Se, with 2 Pt at 2.58 Å. From it, that site's other neighbours are 1 Pt at 3.18 Å. A site of Se is empty, and around it Pt–Pt is 3.50 and 3.59 (×2) Å, against 3.69 Å in the perfect sheet. The two sites are 3.70 Å apart, in one plane of atoms."}, {"higher_by_eV": {"HSE06": 0.24}, "net_spin_μB": 3, "structure": "One Br lies 0.19 Å outwards and 0.05 Å sideways from a site of Se, with 3 Pt at 2.60 (×2) and 2.63 Å. A site of Se is empty, and around it Pt–Pt is 3.68, 3.71 and 3.73 Å, against 3.69 Å in the perfect sheet. The two sites are 3.69 Å apart, in one plane of atoms."}]}, {"charge": -1, "method": "HSE06", "net_spin_μB": 0, "structure": "One Br lies 0.40 Å outwards and 0.45 Å sideways from a site of Se, with 2 Pt at 2.58 Å. From it, that site's other neighbours are 1 Pt at 3.15 Å. A site of Se is empty, and around it Pt–Pt is 3.57, 3.66 and 3.69 Å, against 3.69 Å in the perfect sheet. The two sites are 3.69 Å apart, in one plane of atoms.", "largest_moments_μB": ["Pt 0.42", "Pt -0.35", "Se -0.35", "Se 0.35", "Se -0.33", "Pt -0.32", "Se 0.28"], "Bader_charges_e": ["Br -0.30"], "one_electron_levels_in_the_gap_eV": {"HSE06": ["0.49: up, filled, 57% on Se, 38% on Pt, 5% on Br", "0.61: up, filled, 61% on Se, 36% on Pt", "1.75: up, empty, 56% on Se, 44% on Pt", "0.25: down, filled, 68% on Se, 32% on Pt", "0.76: down, filled, 60% on Se, 40% on Pt", "1.79: down, empty, 48% on Se, 47% on Pt, 5% on Br"], "r²SCAN+rVV10 with spin–orbit coupling": ["0.22: filled", "0.39: filled", "0.56: filled", "0.78: filled", "1.14: empty", "1.21: empty", "1.35 (×2): empty", "1.38: empty"]}, "charge_correction_eV": 0.74, "nearest_atoms": ["Br 0.89 -1.37 1.75", "Pt -0.92 -0.67 0.06", "Pt 2.78 -0.70 0.13", "Pt -2.72 2.41 -0.03", "Pt 0.96 2.47 0.01", "Pt 0.96 -4.00 0.01", "Se 2.77 -2.83 -1.18", "Se 0.93 0.35 -1.20", "Se -0.84 -2.89 -1.23", "Se -2.68 0.30 -1.26", "Se -0.88 3.47 -1.27", "Se 2.80 1.48 1.35", "Se -2.72 4.53 1.27", "Se -2.74 -1.78 1.32", "Se -4.56 1.39 1.28", "Se 4.65 -1.82 1.38", "Se 0.95 4.58 1.29", "Se -0.87 -5.04 1.31", "Se 2.79 -5.04 1.32"], "next_states_found": [{"higher_by_eV": {"HSE06": 0.02}, "net_spin_μB": 2, "structure": "One Br lies 0.42 Å outwards and 0.49 Å sideways from a site of Se, with 2 Pt at 2.58 Å. From it, that site's other neighbours are 1 Pt at 3.21 Å. A site of Se is empty, and around it Pt–Pt is 3.56, 3.66 and 3.69 Å, against 3.69 Å in the perfect sheet. The two sites are 3.68 Å apart, in one plane of atoms."}, {"higher_by_eV": {"HSE06": 0.22}, "net_spin_μB": 0, "structure": "One Br lies 0.46 Å outwards and 0.59 Å sideways from a site of Se, with 2 Pt at 2.57 Å. From it, that site's other neighbours are 1 Pt at 3.44 Å. A site of Se is empty, and around it Pt–Pt is 3.51 and 3.59 (×2) Å, against 3.69 Å in the perfect sheet. The two sites are 3.70 Å apart, in one plane of atoms."}]}], "lowest_neutral_shapes_of_the_search": [{"method": "r²SCAN+rVV10, roughly, in the small cell", "above_the_lowest_eV": 0.0, "net_spin_μB": 1, "structure": "One Br lies 0.17 Å outwards and 0.07 Å sideways from a site of Se, with 3 Pt at 2.62 and 2.65 (×2) Å. A site of Se is empty, and around it Pt–Pt is 3.59, 3.63 and 3.65 Å, against 3.68 Å in the perfect sheet. The two sites are 3.68 Å apart, in one plane of atoms."}, {"method": "r²SCAN+rVV10, roughly, in the small cell", "above_the_lowest_eV": 0.08, "net_spin_μB": 1, "structure": "One Br lies 0.36 Å outwards and 0.47 Å sideways from a site of Se, with 2 Pt at 2.58 and 2.61 Å. From it, that site's other neighbours are 1 Pt at 3.14 Å. A site of Se is empty, and around it Pt–Pt is 3.50, 3.55 and 3.60 Å, against 3.68 Å in the perfect sheet. The two sites are 3.68 Å apart, in one plane of atoms."}, {"method": "r²SCAN+rVV10, roughly, in the small cell", "above_the_lowest_eV": 2.33, "net_spin_μB": 1, "structure": "One Br lies 1.17 Å beyond the sheet's outer plane of atoms, bridging two atoms, with 1 Pt at 2.53 Å and 1 Se at 2.86 Å. A site of Se is empty, and around it Pt–Pt is 3.32, 3.51 and 3.62 Å, against 3.68 Å in the perfect sheet. A site of Se is empty, and around it Pt–Pt is 3.53, 3.66 and 3.74 Å, against 3.68 Å in the perfect sheet. The two sites are 3.68 Å apart, in one plane of atoms. Of the host's atoms, these have drawn apart: Pt–Se from 2.51 to 3.53 Å."}], "run_times": ["r²SCAN+rVV10 single point in our DFT code (36 atoms): 16 s on 4 vCPUs (AMD EPYC).", "r²SCAN+rVV10 rough relaxations of the search, up to eight in turn, in our DFT code, 21 runs (35 atoms): 46 to 1,506 s each on 4 vCPUs (AMD EPYC 9755).", "relaxations with a learned potential, and not DFT (35 atoms): 4 s on one shared H100.", "r²SCAN+rVV10 single point in our DFT code, 7 runs (74 to 75 atoms): 33 to 203 s each on 16 vCPUs (AMD EPYC, AMD EPYC 9755, Intel Xeon Platinum 8488C).", "r²SCAN+rVV10 relaxation in our DFT code, 18 runs (74 atoms): 102 to 1,165 s each on 16 vCPUs (AMD EPYC 9755).", "HSE06 single point in our DFT code (75 atoms): 15 s on one H200.", "HSE06 relaxation in our DFT code, 17 runs (74 atoms): 11 to 27 s each on one H100.", "HSE06 search for a lower electronic state in our DFT code, 7 runs (74 atoms): 26 to 49 s each on one H100.", "r²SCAN+rVV10 search for a lower electronic state in our DFT code, 6 runs (74 atoms): 404 to 704 s each on 16 vCPUs (AMD EPYC 9755).", "screened hybrid single point in our DFT code (75 atoms): 23 s on one H200.", "screened hybrid single point with a search for a lower electronic state in our DFT code, 5 runs (74 atoms): 38 to 108 s each on one H100.", "rev-vdW-DF2 single point in our DFT code (75 atoms): 21 s on 16 vCPUs (AMD EPYC).", "rev-vdW-DF2 relaxation with a search for a lower electronic state in our DFT code, 5 runs (74 atoms): 77 to 336 s each on 16 vCPUs (AMD EPYC 9755, Intel Xeon 6975P-C).", "r²SCAN+rVV10 spin–orbit single point in our DFT code (75 atoms): 12 s on one H100.", "r²SCAN+rVV10 spin–orbit single point with a search for a lower electronic state in our DFT code, 5 runs (74 atoms): 18 to 40 s each on one H100."]}